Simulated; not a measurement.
{"formula": "Pd8Pt2Sn", "space_group": "C2/m", "property": "Mössbauer parameters", "of": {"nucleus": "119Sn"}, "method": {"name": "r²SCAN", "program": "dft", "known_error": "In our tests its isomer shifts missed 27 measured ones by 0.12 mm/s on average, and its splittings were typically a quarter off, and too large for tin(II)."}, "notes": ["The parameters are for atoms at rest. Velocities are for the γ ray of 23.87 keV. The splitting has the sign of eQVzz, for the excited level's tabulated quadrupole moment Q of −132 mb (Stone, IAEA, INDC(NDS)-0833, 2021).", "The isomer shift is against CaSnO₃ or SnO₂, from the density at the nucleus by a straight line that is fitted to the measured shifts of 27 sites. How well it ranks similar crystals hasn't been tested.", "Spin–orbit coupling is left out, which can move the gradients at and beside Pt and Sn. In our tests it moved some heavy elements' by next to nothing, and Bi's in Bi₂Se₃ by over half."], "values": {"sites": {"Sn": {"isomer_shift_mm_per_s": 1.39, "quadrupole_splitting_mm_per_s": 0.13, "Vzz_1e21_V_per_m2": -1.54, "asymmetry": 0.49, "Vzz_axis": "towards a neighbouring Pd"}}}, "structure": {"cell": {"a": 14.227, "b": 3.96, "c": 6.182, "beta": 104.65}, "sites": [["Pd", "4i", 0.091, 0, 0.4523], ["Pd", "4i", 0.1827, 0, 0.9077], ["Pd", "4i", 0.3637, 0, 0.8195], ["Pd", "4i", 0.4539, 0, 0.2734], ["Pt", "4i", 0.2738, 0, 0.3673], ["Sn", "2a", 0, 0, 0]], "relaxed_in": "r²SCAN", "starting_structure": "a calculated one from the Alexandria database"}, "ground_state": {"method": "r²SCAN", "program": "dft", "energy_above_hull_meV_per_atom": 2, "magnetic_order": "none"}, "notes_on_the_results": {"notes": ["At Sn, a coarser mesh of k-points changes the quadrupole splitting by 0.01 mm/s.", "By Löwdin's projections, Sn's valence shell holds 1.30 s and 2.56 p electrons, of which the p orbital along the axis of Vzz holds 0.86 electrons, and the two across it 0.85 each on average. These counts move charge from anions to cations, so they compare only between sites with like neighbours, and to about 0.03 electron. In our tests an imbalance of under 0.2 electron followed the gradient poorly. In a few test crystals an s electron was worth about +3.6 mm/s of shift, and a p electron −0.4."]}, "run_times": {"this_property": ["r²SCAN single point with electric field gradients, 2 runs (11 atoms): 19 s (600 k-points) and 39 s (1,280 k-points) on 16 vCPUs.", "r²SCAN single point (11 atoms, 600 k-points): 28 s on 16 vCPUs (AMD EPYC).", "Together these used 23 vCPU-minutes."]}}